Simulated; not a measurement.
{"formula": "Re2P", "space_group": "Pnma", "property": "the elastic constants, and the bulk, shear and Young's moduli", "method": {"name": "small strains, starting from the crystal as relaxed in rev-vdW-DF2", "program": "VASP 6.6.1", "run_in": "rev-vdW-DF2", "as_run": ["VASP strained the relaxed crystal, in rev-vdW-DF2."], "in_general": "The cell is strained slightly along each independent direction, its atoms are relaxed, and the elastic constants are read from the stresses, in the ground state's own method and magnetic order. The moduli are Hill's means for a dense polycrystal at 0 K. They say how a perfect crystal gives at first, and nothing of when it yields or breaks. Our DFT code, VASP or ABINIT gives the forces and stresses, and our own scripts fit the constants to them. Outside our DFT code they also relax the atoms, and they correct VASP's stress for its cutoff."}, "notes": ["VASP strained the relaxed crystal, in rev-vdW-DF2."], "values": {"bulk_modulus_in_GPa": 305, "shear_modulus_in_GPa": 187, "Young's_modulus_in_GPa": 467}, "structure": {"cell": {"a": 5.553, "b": 2.948, "c": 10.081}, "sites": [["Re", "4c", 0.1462, 0.25, 0.2134], ["Re", "4c", 0.1736, 0.25, 0.9352], ["P", "4c", 0.097, 0.25, 0.6023]], "relaxed_in": "rev-vdW-DF2", "starting_structure": "a measured one from the Crystallography Open Database"}, "notes_on_the_results": {"notes": ["Elastic constants in GPa (atoms relaxed under strains of about 2%, x along a and y in the plane of a and b): C₁₁ = 640, C₁₂ = 207, C₁₃ = 193, C₂₂ = 508, C₂₃ = 159, C₃₃ = 509, C₄₄ = 211, C₅₅ = 186, C₆₆ = 178.", "A polycrystal, by Hill's mean: bulk modulus 305 GPa, shear modulus 187 GPa, Young's modulus 467 GPa, Poisson's ratio 0.25."]}, "run_times": {"this_calculation": ["The learned potential PET-OMat, finite-difference Hessian to precondition DFT's relaxation, 6 runs (12 atoms): 13 to 15 s each on 4 vCPUs (AMD EPYC), summing to 85 s.", "VASP, rev-vdW-DF2 relaxation in a fixed cell for the elastic constants, 6 runs (12 atoms, 1,254 k-points): from 22 min to 33 min (both of those: 4 steps) on 16 vCPUs, summing to 2.7 h.", "Together these used 43 vCPU-hours."]}}